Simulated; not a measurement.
{"formula": "Ca3Rh3Ge8", "space_group": "C2/m", "property": "Bader charges", "method": {"name": "r²SCAN, with Bader's analysis of the density", "program": "our DFT code", "known_error": "In our tests on over 100 crystals, our DFT code's and VASP's mean charges of an element differed by 0.01 e in the median, and by about 0.3 e at most, in perchlorates, where our DFT code's match a calculation with all the electrons."}, "notes": ["Sites are numbered by element in the order of the structure's list, and are given only where an element's atoms differ by 0.05 e or more.", "A Bader charge is not an oxidation state: in a salt it's usually smaller, and in an alloy it also counts how the atoms share the space.", "Our own script averages the atoms' charges, and gives any maximum of the density on a bond between two like atoms of a non-metal or metalloid to those atoms.", "Electrons between the atoms, as in an electride, count as an atom's unless the density has a maximum there."], "structure": {"cell": {"a": 15.793, "b": 4.358, "c": 8.571, "beta": 117.99}, "sites": [["Ca", "2a", 0, 0, 0], ["Ca", "4i", 0.287, 0, 0.3256], ["Rh", "2c", 0, 0, 0.5], ["Rh", "4i", 0.3213, 0, 0.9915], ["Ge", "4i", 0.1245, 0, 0.4037], ["Ge", "4i", 0.1456, 0, 0.8519], ["Ge", "4i", 0.3614, 0, 0.7446], ["Ge", "4i", 0.481, 0, 0.3006]], "relaxed_in": "r²SCAN", "starting_structure": "a calculated one from the Alexandria database"}, "values": {"mean_charges_e": {"Ca": 1.37, "Rh": -0.71, "Ge": -0.25}, "charges_of_unlike_sites_e": {"Rh1": -0.6, "Rh2": -0.77, "Ge1": -0.46, "Ge2": -0.03, "Ge3": -0.5, "Ge4": 0.0}, "mean_basin_volumes_Å3": {"Ca": 13.2, "Rh": 20.4, "Ge": 20.0}}, "ground_state": {"method": "r²SCAN", "program": "our DFT code", "energy_above_hull_meV_per_atom": 144, "magnetic_order": "none"}, "run_times": {"this_property": ["Our DFT code, r²SCAN single point with Bader charges (14 atoms, 384 k-points): 57 s on 16 vCPUs (Intel Xeon)."]}}